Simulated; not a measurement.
{"formula": "LiSnF3", "space_group": "R3m", "property": "band gap", "method": {"name": "HSE06, without phonons or spin–orbit coupling, but for the values that name the coupling", "program": "dft", "known_error": "In our tests on ten ionic halides to which it gave 4 to 6 eV, HSE06 was 1.1 to 2.6 eV narrower than the measured band gap."}, "notes": ["The change that spin–orbit coupling makes to the gap is from HSE06 made self-consistent with it.", "Coordinates of k are in the reciprocal axes of the conventional cell."], "values": {"band_gap_eV": 4.89, "gap_type": "indirect", "valence_top_at": "zone-boundary point k = (0, 0.5, 1)", "conduction_bottom_at": "zone-boundary point k = (0.5, 0, 0.5)", "least_direct_gap_eV": 5.21, "least_direct_gap_at": "zone-boundary point k = (0.5, 0, 0.5)", "band_gap_with_spin_orbit_eV": 4.87, "least_direct_gap_with_spin_orbit_eV": 5.19}, "structure": {"cell": {"a": 5.704, "c": 7.127}, "sites": [["Li", "3a", 0, 0, 0], ["Sn", "3a", 0, 0, 0.4281], ["F", "9b", 0.1775, 0.8225, 0.8887]], "relaxed_in": "r²SCAN", "starting_structure": "a calculated one, made by putting other elements into a structure from the Materials Project or the Crystallography Open Database and relaxing it with the learned potential PET-OMat"}, "ground_state": {"method": "r²SCAN", "program": "dft", "energy_above_hull_meV_per_atom": 17, "band_gap_eV": 4.2, "band_gap_with_spin_orbit_eV": 4.18, "magnetic_order": "none"}, "run_times": {"this_property": ["HSE06 single point with band energies, 2 runs (5 atoms): 9 s (54 k-points, bands at 2 k-points) and 11 s (108 k-points, bands at 1 k-point) on 16 vCPUs (Intel Xeon).", "HSE06+SOC single point with band energies (5 atoms, 54 k-points, bands at 2 k-points): 26 s on 16 vCPUs (Intel Xeon).", "Together these used 12 vCPU-minutes."]}}